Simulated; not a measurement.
{"formula": "Hf2Pt3Au3", "space_group": "R32", "property": "plasma frequency and Fermi velocity", "method": {"name": "r²SCAN", "program": "The DFT code and BoltzTraP2 26.3.1", "known_error": "In our tests on 28 metals, its plasma frequencies missed the measured ones by 13% in the median and were mostly too high, most of all in the magnets Fe and FeSn, at 1.7 and 2.6 times the measured."}, "notes": ["BoltzTraP2 interpolated the bands from 462 irreducible k-points. The sums over the Fermi surface are at 300 K, without spin–orbit coupling. The plasma frequency is Drude's, unscreened. All electrons are taken to have one mean free path λ, which isn't calculated. Correlations that make electrons heavier are left out."], "structure": {"cell": {"a": 7.65, "c": 8.261}, "sites": [["Hf", "6c", 0, 0, 0.2198], ["Pt", "9d", 0.2923, 0, 0], ["Au", "9e", 0.7474, 0, 0.5]], "relaxed_in": "r²SCAN", "starting_structure": "a calculated one from the Alexandria database"}, "values": {"plasma_frequency_eV": 3.63, "rms_fermi_velocity_1e5_m_per_s": 4.54, "resistivity_times_mean_free_path_1e-16_ohm_m2": 19.2, "lowest_plasma_frequency_eV": 3.03, "highest_plasma_frequency_eV": 3.89, "resistivity_times_mean_free_path_along_best_axis_1e-16_ohm_m2": 16.7, "resistivity_times_mean_free_path_along_worst_axis_1e-16_ohm_m2": 27.1}, "ground_state": {"method": "r²SCAN", "program": "dft", "energy_above_hull_meV_per_atom": 79, "magnetic_order": "none"}, "notes_on_the_results": {"notes": ["The plasma frequency is 3.89 eV in the ab plane and 3.03 along c, with a root mean square of 3.63. On their own k-mesh, these sums have 0.43 states per eV and atom at the Fermi level.", "The resistivity times λ is 16.7 × 10⁻¹⁶ Ω m² in the ab plane and 27.1 along c, with a harmonic mean of 19.2."]}, "run_times": {"this_property": ["r²SCAN single point with band energies (8 atoms, 325 k-points, bands at 72 k-points): 42 s on 4 vCPUs (Intel Xeon).", "r²SCAN single point with band energies, 4 runs (8 atoms, 325 k-points): from 10 s (bands at 168 k-points) to 60 s (bands at 462 k-points) on 16 vCPUs, summing to 2.4 min.", "BoltzTraP2, band interpolation and Boltzmann transport, 3 runs (8 atoms, 4 bands): from 4 s (72 irreducible k-points) to 6 s (462 irreducible k-points) on 4 vCPUs (AMD EPYC), summing to 15 s.", "Together these used 43 vCPU-minutes."]}}